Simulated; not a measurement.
{"formula": "Zr2Ni3", "space_group": "Fdd2", "property": "plasma frequency and Fermi velocity", "method": {"name": "r²SCAN", "program": "The DFT code and BoltzTraP2 26.3.1", "known_error": "In our tests on 28 metals, its plasma frequencies missed the measured ones by 13% in the median and were mostly too high, most of all in the magnets Fe and FeSn, at 1.7 and 2.6 times the measured."}, "notes": ["BoltzTraP2 interpolated the bands from 1584 irreducible k-points. The sums over the Fermi surface are at 300 K, without spin–orbit coupling. The plasma frequency is Drude's, unscreened. All electrons are taken to have one mean free path λ, which isn't calculated. Correlations that make electrons heavier are left out."], "values": {"plasma_frequency_eV": 2.24, "rms_fermi_velocity_1e5_m_per_s": 2.16, "resistivity_times_mean_free_path_1e-16_ohm_m2": 22.6, "lowest_plasma_frequency_eV": 1.89, "highest_plasma_frequency_eV": 2.42, "resistivity_times_mean_free_path_along_best_axis_1e-16_ohm_m2": 19.3, "resistivity_times_mean_free_path_along_worst_axis_1e-16_ohm_m2": 29.0}, "structure": {"cell": {"a": 8.442, "b": 12.401, "c": 5.746}, "sites": [["Zr", "16b", 0.0693, 0.2051, 0], ["Ni", "8a", 0, 0, 0.1173], ["Ni", "16b", 0.0469, 0.1056, 0.4597]], "relaxed_in": "r²SCAN", "starting_structure": "a calculated one from the Alexandria database"}, "ground_state": {"method": "r²SCAN", "program": "dft", "energy_above_hull_meV_per_atom": 54, "magnetic_order": "none"}, "notes_on_the_results": {"notes": ["The plasma frequency is 2.42 eV along c, 2.37 along b and 1.89 along a, with a root mean square of 2.24. On their own k-mesh, these sums have 0.62 states per eV and atom at the Fermi level.", "The resistivity times λ is 19.3 × 10⁻¹⁶ Ω m² along c, 21.4 along b and 29.0 along a, with a harmonic mean of 22.6."]}, "run_times": {"this_property": ["r²SCAN single point with band energies, 8 runs (10 atoms, 360 k-points): from 15 s (bands at 96 k-points) to 40 s (bands at 792 k-points) on 16 vCPUs (AMD EPYC), summing to 3.8 min.", "BoltzTraP2, band interpolation and Boltzmann transport, 4 runs (10 atoms): from 4 s (7 bands, 96 irreducible k-points) to 16 s (6 bands, 1,584 irreducible k-points) on 4 vCPUs (AMD EPYC), summing to 28 s.", "Together these used 63 vCPU-minutes."]}}